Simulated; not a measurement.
{"formula": "MnSn2", "space_group": "I4/mcm", "property": "vacancy", "of": {"defect": "Sn vacancy", "charge": 0}, "method": {"name": "r²SCAN supercell, relaxed in a fixed cell", "program": "dft", "known_error": "In 25 pure metals the vacancy's energy was 0.3 eV from the measured one on average and up to 1.1 eV off; no alloy or metallic compound was checked, and of magnetic compounds only two oxides, whose O vacancies were 0.3 and 0.9 eV too high."}, "notes": ["It is in an antiferromagnetic supercell of 48 atoms that repeats every 9.5 Å.", "The values leave out spin–orbit coupling.", "The remaining notes are on the crystal's structure and ground state.", "r²SCAN puts grey tin, the reference for Sn, about 0.1 eV per atom too far below white tin, the metal (against the real difference in Mehl et al., arXiv:2010.07168). So a metal's formation energy can be about 0.1 eV too high for each Sn atom, as our fit to measured intermetallics also finds, with a wide scatter. That changes its energy above the hull only where elemental Sn is a competing phase.", "r²SCAN can give a metal moments that are too large, or that the real one lacks, and can choose the wrong order.", "r²SCAN's large moments on Mn made several metals' volumes over 5% too large in our tests."], "caution": "Some of these results are doubtful; see the notes after them.", "structure": {"cell": {"a": 6.733, "c": 5.577}, "sites": [["Mn", "4a", 0, 0, 0.25], ["Sn", "8h", 0.1656, 0.6656, 0]], "relaxed_in": "r²SCAN", "starting_structure": "a measured one from the Crystallography Open Database"}, "values": {"formation_energy_with_its_atom_put_in_its_element_eV": 0.93, "the_same_with_no_atom_moved_eV": 1.07, "element_as": "grey Sn (space group Fd-3m)", "change_of_net_moment_muB": 0.0}, "ground_state": {"method": "r²SCAN", "program": "dft", "energy_above_hull_meV_per_atom": 49, "magnetic_order": "antiferromagnetic"}, "notes_on_the_results": {"notes": ["A magnetic order or a slight distortion makes its Sn atoms unlike, and this is the cheapest that was calculated.", "Relaxing moves the nearest atoms: 4 Mn by 0.03 Å outwards; 3 Sn by between 0.10 Å inwards and 0.21 Å outwards.", "A learned potential (PET-OMat) gave DFT its first guesses, and found no other low minimum by pushing the atoms around this vacancy. Also relaxed: another Sn, 0.15 eV higher (its largest move is Sn's 0.21 Å). That comparison is only on the relaxation's coarser k-points.", "The crystal lies above a mixture that has elemental Sn, so Sn's chemical potential in it may be above the element's, which would raise the energy by as much.", "The remaining notes are on the crystal's structure and ground state.", "Its volume ends 6% larger than in the measured structure from which it began, which is beyond the usual error.", "In its magnetic order, a distortion shifts atoms by up to 0.03 Å, which is averaged out in the structure that is given."]}, "run_times": {"this_property": ["The learned potential PET-OMat, relaxations of a supercell with a vacancy (47 atoms, 2 defect positions): 25 s on 16 vCPUs (Intel Xeon).", "r²SCAN relaxation in a fixed cell, 3 runs (3×3×3 k-mesh, spin-polarised): from 1.9 min to 2.1 min (both of those: 47 atoms, 5 steps) on 16 vCPUs (AMD EPYC), summing to 5.9 min.", "r²SCAN single point, 6 runs (spin-polarised): from 11 s (24 atoms, 54 k-points) to 5.4 min (47 atoms, 150 k-points) on 16 vCPUs (AMD EPYC), summing to 13 min.", "Together these used 5.2 vCPU-hours.", "Its runs, timed or not, include those on the perfect crystal, but not any shared ones behind its element's energy."]}}